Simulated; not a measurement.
{"title": "Selective deposition: a molecule's loss from a full layer of nPrCOOH [butanoic acid] on amorphous SiO₂ with 4.1 OH per nm², by H₂ [hydrogen]", "notation": "A star marks what is bound to the surface. Where an atom or a bond is called the face's, it may be the layer's.", "scope": "Only a few sorts of loss were searched, and “the by-product” is whatever leaves the layer. No other isomer of what leaves was searched.", "series": [{"series": "Selective deposition: a molecule's loss from a layer of nPrCOOH [butanoic acid] on each surface, by H₂ [hydrogen]", "what_changes": "the surface"}, {"series": "Selective deposition: a molecule's loss from a layer of each inhibitor on amorphous SiO₂ with 4.1 OH per nm², by H₂ [hydrogen]", "what_changes": "the inhibitor"}, {"series": "Selective deposition: a molecule's loss from a layer of nPrCOOH [butanoic acid] on amorphous SiO₂ with 4.1 OH per nm², by each co-reactant", "what_changes": "the co-reactant"}], "method": {"slab": "The slab was cut from a glass that the learned potential PET-MAD-S 1.6 quenched from the melt, and that r²SCAN+rVV10 relaxed to zero stress. Its lower part is held, and the cut bonds there are capped with H or OH. That potential chose which silanols to condense, and annealed the top, and r²SCAN+rVV10 then chose among several forms. It carries a layer of C₄H₇O₂ from nPrCOOH, held by O–Si bonds, in place of some of the face's OH (nPrCOOH + OH* → C₄H₇O₂* + H₂O), with 5 in the cell, or 3.4 per nm². Learned potentials proposed that packing, and it's full by our own criterion. For each sort of loss up to three molecules were tried, from the half that the potential finds better held (or the nearest pairs, for a disulfide), and the easiest is given. A weaker one may go sooner, and the last ones later. For this record DFT relaxed all but the 34 held atoms of the slab's 156 (Si₂₉C₂₀H₄₂O₆₅), in a periodic cell of 12.05 by 12.04 Å at 91° (1.45 nm²) that is 32.5 Å high.", "dft": "Plane-wave PAW DFT, with a cutoff of 540 eV (around which the plane waves fade out), the Γ point alone, Gaussian smearing of 0.01 eV and a dipole correction. Each gas is one molecule in a box, at the same cutoff. Structures were converged on r²SCAN+rVV10's own forces, to 0.03 eV/Å unless a doubt says otherwise, by our optimiser, in which a learned potential only chooses the next point. Each energy is then a single point with a search for lower electronic states, magnetic ones included. The values in HSE06-D3(BJ), optB88-vdW, rev-vdW-DF2 and ωB97M-V are such single points on r²SCAN+rVV10's structures, and not those methods' own minima or saddles.", "search_for_poses": "The bound state is the lowest unreacted one that the searches for reactions met, so only places near the reacting sites were tried.", "search_for_reactions": "The sorts of reaction were chosen by rule, from the molecule's groups and the face's sites. Each was searched with the potential PET-MAD (PET-MAD-S 1.6, learned from r²SCAN without spin), with D3(BJ) added, from many docked starts at a few sites of each kind, by climbing from half-made bonds and by driving them. DFT followed the likeliest paths of the likeliest sorts, going by their tops and by how firmly their products are held. A product is its own path's unless its outcome says otherwise, and a lower one may lie at another site. A saddle has a negative curvature in DFT, and was followed down on both sides. No barrier was searched for between the gas, the bound state and a path's own start. A lower path, or another reaction altogether, may exist.", "warnings": "The optimiser's points go through the program's interface for dynamics, which can warn of a trajectory's energy whenever the search jumps to an unrelated structure. A real change of electronic state at a given structure shows against its single point, and is then listed as a doubt.", "states": "All of these are r²SCAN+rVV10's, unless a key names another method. An atom's number is its place in the cell, and a bonded neighbour is any atom within about 1.3 times the sum of the covalent radii, which at a saddle can be a mere contact. Energies count from the surface before the step, with any arriving gas far away. An imaginary wavenumber is from DFT's curvature along a direction that the optimiser's model gave, so its size is a lower limit. A slab's gap and edges are those of the whole thin slab at its k-points, surface states and underside included, so they aren't the material's own. Where a molecule has no bound empty level, its LUMO is a state of its box. The dipole is the whole cell's, and is positive where its positive end is on top. Lists of vibrations hold the other atoms still, and so can give a smaller imaginary one. Positions are those of the molecule and the atoms that hold it, with the vacuum along +z."}, "known_errors": ["This method's transition states missed our check against measurements: r²SCAN+rVV10 put 18 of 19, mostly of small molecules on silicon and metals, lower against the gas than experiments do, and was off by 0.38 eV on average (76% of their mean size, or 3.7 decades in a rate at 250 °C), and rev-vdW-DF2 by 0.30 eV (59%). A second check judged r²SCAN+rVV10's mean errors by pass marks that we fixed beforehand. Its measurements are mostly of small molecules, and its desorptions mostly of weakly bound ones, near 200 K. The 55 free-energy barriers to desorption from metals were 22% off, mostly too high, which passes, but is no better than guessing one value for all (rev-vdW-DF2 was 30% off, mostly too low, and misses). Without Au and Ag r²SCAN+rVV10's error is 32%, which would miss. The 31 on bare oxides and graphite were 18% off, which passes (rev-vdW-DF2 was 29% off, and misses). The 20 prefactors of desorption were 1.5 decades off, mostly too high, which only just passes, but is no better than guessing one value for all. The 16 free-energy barriers to a first reaction on metals were 26% off, mostly too low, which misses (rev-vdW-DF2 was 26% off, mostly too low, and misses). The 14 free-energy barriers to a layer's decomposition on metals were 51% off, mostly too high, which misses, and is no better than guessing one value for all (rev-vdW-DF2 was 50% off, and misses). The worst was four times too high, in a perfect layer that left its fragments no free site, and 3 more layers gave no value. The 10 chances that a precursor reacts at a collision were 4.2 decades off, too high in 8, which misses, and is no better than guessing one value for all (rev-vdW-DF2 was 4.0 decades off, too high in 8, and misses). About half of those references are our estimates from the dose that saturates a face, whereas the calculation is for its best site. The 12 chances that H₂ or CH₄ reacts at a collision with a metal were 1.6 decades off, too high in 12, which passes (rev-vdW-DF2 was 1.0 decades off, too high in 10, and passes). The 43 full layers' densities were 27% off, which misses. On metals the outcome was right for 42 of 43 molecules that react on heating, and 18 of 27 that leave whole, which misses. Another 5 of its slowest cases hadn't ended. No rate was checked for a precursor of Mo, Ru or Hf, on a native oxide, or for any precursor on a layer.", "Outside the rates, energies are electronic ones, extrapolated to no smearing, with no zero-point, thermal or entropy terms and no spin–orbit coupling. They hold for this slab and coverage, and the slab's size wasn't varied for this case.", "The layer is one small, perfect patch, and its neighbours' rearranging adds noise to every energy. A molecule beside a gap, a step or an earlier loss may go much sooner. One that has made further bonds to the face or to its neighbours, which this layer leaves out, may go much later.", "These are calculated steps on ideal slabs, and no forecast of whether or where a film grows, even where the methods agree. A rule that we built on such steps called 22 of 50 published cases of selective deposition rightly (44%), where always saying “no selectivity” gets 25.", "The SiO₂ slab isn't in its lowest form. The values here count from the slab as it was prepared, unless they say otherwise."], "doubts": ["This is one patch of 1.5 nm² of one glass, whose sites differ from each other and from other patches'. It has strained small rings, and hollows about 5 Å deep.", "Some of these results are doubtful; see the notes after them."], "binding": {"value": {"quantity": "adsorption energy, which is negative where it binds. With its sign turned it's the barrier to desorption, if none lies in the way of adsorption", "eV": {"r²SCAN+rVV10": -0.1, "HSE06-D3(BJ)": -0.12, "optB88-vdW": -0.17, "rev-vdW-DF2": -0.12, "ωB97M-V": -0.13}, "agreement": "The slab's 5 methods with dispersion agree on the sign, and span 0.07 eV, about a value near zero."}, "held_by": "no bond or hydrogen bond, going by distances", "shortest_distances_Å": {"its H to the face's O": 2.61}, "states": {"the surface alone": {"bonded_neighbours_Å": {"O38": "Si34 1.63, Si45 1.64", "O63": "Si48 1.62, Si74 1.63"}, "bader_charges_e": {"O38": -1.68, "O63": -1.67}, "gap_eV": {"r²SCAN+rVV10": 5.03, "HSE06-D3(BJ)": 6.44}, "band_edges_from_the_vacuum_eV": {"r²SCAN+rVV10": {"highest_filled": -6.74, "lowest_empty": -1.71}, "HSE06-D3(BJ)": {"highest_filled": -7.64, "lowest_empty": -1.2}}, "dipole_e_Å": -0.05}, "the free molecule": {"bonded_neighbours_Å": {"H157": "H158 0.74", "H158": "H157 0.74"}, "bader_charges_e": {"H157": 0.0, "H158": 0.0}, "homo_lumo_gap_eV": {"r²SCAN+rVV10": 10.91, "HSE06-D3(BJ)": 11.49}}, "the bound molecule": {"bonded_neighbours_Å": {"O38": "Si34 1.63, Si45 1.64", "O63": "Si48 1.62, Si74 1.63", "H157": "H158 0.74", "H158": "H157 0.74"}, "bader_charges_e": {"O38": -1.68, "O63": -1.67, "H157": 0.0, "H158": 0.0, "sum over the atoms from the gas": 0.0}, "gap_eV": {"r²SCAN+rVV10": 5.06, "HSE06-D3(BJ)": 6.47}, "dipole_e_Å": -0.07}}, "vibrations": {"method": "r²SCAN+rVV10, harmonic, with imaginary wavenumbers written as negative", "moving_atoms": "H2", "zero_point_energy_less_the_reactants_eV": 0.05, "wavenumbers_per_cm": [4384, 272, 178, 172, 131, 114]}, "positions_Å": "Si34 2.86 7.02 10.57; O38 4.13 7.04 11.58; Si45 4.99 8.39 11.93; Si48 7.61 2.44 11.97; O63 7.04 2.82 13.44; Si74 7.32 1.99 14.82; H157 4.65 4.95 13.07; H158 5.05 4.49 13.50"}, "reactions": [{"sort": "the group's replacement by the co-reactant", "equation": "C₄H₇O₂* + H₂ → nPrCOOH + H*", "reacting_bonds": {"where_the_path's_search_began": "at a Si atom bonded to four O, for the second molecule that was tried", "bonds_to_form": ["H158–O97", "H157–Si71"], "bonds_to_break": ["H157–H158", "O96–Si71"]}, "outcome": "One saddle was found on the path. DFT relaxed another start at this site to a minimum with the by-product still adsorbed, and that gives the products on the surface. This path wasn't joined to it. The by-product was then taken away and the rest relaxed by DFT, with no saddle for its leaving searched for.", "doubts": ["Some of these results are doubtful; see the notes after them."], "values": [{"quantity": "barrier, from the bound molecule to the highest saddle", "eV": {"r²SCAN+rVV10": 1.48, "HSE06-D3(BJ)": 1.51, "optB88-vdW": 1.61, "rev-vdW-DF2": 1.49, "ωB97M-V": 1.69}, "agreement": "The slab's 5 methods with dispersion span 0.21 eV, or 14% of r²SCAN+rVV10's value."}, {"quantity": "energy of the highest saddle, from the reactants apart", "eV": {"r²SCAN+rVV10": 1.39, "HSE06-D3(BJ)": 1.39, "optB88-vdW": 1.44, "rev-vdW-DF2": 1.37, "ωB97M-V": 1.56}, "agreement": "The slab's 5 methods with dispersion agree on the sign, and span 0.19 eV, or 14% of r²SCAN+rVV10's value."}, {"quantity": "reaction energy with all the products on the surface, from the reactants apart", "eV": {"r²SCAN+rVV10": 0.46, "HSE06-D3(BJ)": 0.4, "optB88-vdW": 0.4, "rev-vdW-DF2": 0.43, "ωB97M-V": 0.42}, "agreement": "The slab's 5 methods with dispersion agree on the sign, and span 0.06 eV, or 13% of r²SCAN+rVV10's value."}, {"quantity": "reaction energy with the by-product in the gas, from the reactants apart", "eV": {"r²SCAN+rVV10": 1.33, "HSE06-D3(BJ)": 1.15, "optB88-vdW": 1.44, "rev-vdW-DF2": 1.16, "ωB97M-V": 1.36}, "agreement": "The slab's 5 methods with dispersion agree on the sign, and span 0.29 eV, or 22% of r²SCAN+rVV10's value."}, {"quantity": "desorption energy of the by-product, which includes the surface's relaxation afterwards, with no barrier searched for", "eV": {"r²SCAN+rVV10": 0.88, "HSE06-D3(BJ)": 0.75, "optB88-vdW": 1.04, "rev-vdW-DF2": 0.74, "ωB97M-V": 0.94}, "agreement": "The slab's 5 methods with dispersion agree on the sign, and span 0.30 eV, or 34% of r²SCAN+rVV10's value."}], "notes": ["Where two minima follow each other on the path, the saddle between them wasn't located. They can differ in conformation or in bonding."], "states": [{"state": "the path's start", "is": "a minimum", "energy_eV": 0.23, "lengths_Å": {"H158–O97": 2.99, "H157–Si71": 5.25, "H157–H158": 0.74, "O96–Si71": 1.65}}, {"state": "the saddle", "is": "a saddle", "energy_eV": 1.39, "lengths_Å": {"H158–O97": 1.2, "H157–Si71": 1.67, "H157–H158": 1.01, "O96–Si71": 1.76}, "angles_deg": {"H157–H158–O97": 164, "H158–H157–Si71": 110, "O96–Si71–H157": 88}, "imaginary_wavenumber_per_cm": 672, "bonded_neighbours_Å": {"Si71": "O65 1.65, O78 1.66, O66 1.67, O96 1.76, H157 1.67", "O96": "C95 1.29, Si71 1.76", "O97": "H158 1.20, C95 1.26", "H157": "Si71 1.67", "H158": "O97 1.20"}, "bader_charges_e": {"Si71": 3.31, "O96": -1.38, "O97": -1.18, "H157": -0.56, "H158": 0.47}, "gap_eV": {"r²SCAN+rVV10": 4.66, "HSE06-D3(BJ)": 6.01}, "dipole_e_Å": 0.02}, {"state": "intermediate 1", "is": "a minimum", "energy_eV": 1.3, "lengths_Å": {"H158–O97": 1.0, "H157–Si71": 1.53, "H157–H158": 1.42, "O96–Si71": 1.88}}, {"state": "the path's end", "is": "a minimum", "energy_eV": 0.59, "lengths_Å": {"H158–O97": 0.97, "H157–Si71": 1.46, "H157–H158": 2.03, "O96–Si71": 3.21}, "bonded_neighbours_Å": {"Si71": "H157 1.46, O65 1.61, O78 1.63, O66 1.65", "O96": "C95 1.21", "O97": "H158 0.97, C95 1.35", "H157": "Si71 1.46", "H158": "O97 0.97"}, "bader_charges_e": {"Si71": 3.24, "O96": -1.25, "O97": -1.17, "H157": -0.7, "H158": 0.6}, "gap_eV": {"r²SCAN+rVV10": 4.71, "HSE06-D3(BJ)": 6.08}, "dipole_e_Å": -0.04}, {"state": "the leaving gas", "is": "a molecule of C₄H₈O₂", "lengths_Å": {"H158–O97": 0.97}, "bonded_neighbours_Å": {"O96": "C95 1.20", "O97": "H158 0.97, C95 1.36", "H158": "O97 0.97"}, "bader_charges_e": {"O96": -1.23, "O97": -1.15, "H158": 0.59}, "homo_lumo_gap_eV": {"r²SCAN+rVV10": 6.07, "HSE06-D3(BJ)": 7.2}}, {"state": "the products together on the surface", "bonded_neighbours_Å": {"Si71": "H157 1.46, O78 1.63, O65 1.63, O66 1.65", "O96": "C95 1.21", "O97": "H158 0.98, C95 1.35", "H157": "Si71 1.46", "H158": "O97 0.98"}, "bader_charges_e": {"Si71": 3.23, "O96": -1.25, "O97": -1.17, "H157": -0.69, "H158": 0.6}, "gap_eV": {"r²SCAN+rVV10": 5.07, "HSE06-D3(BJ)": 6.44}, "dipole_e_Å": -0.15}, {"state": "the product without its by-product", "bonded_neighbours_Å": {"Si71": "H157 1.46, O65 1.62, O78 1.63, O66 1.65", "H157": "Si71 1.46"}, "bader_charges_e": {"Si71": 3.24, "H157": -0.7}, "gap_eV": {"r²SCAN+rVV10": 5.0, "HSE06-D3(BJ)": 6.34}, "dipole_e_Å": -0.35}], "vibrations_at_its_top": {"method": "r²SCAN+rVV10, harmonic, with imaginary wavenumbers written as negative", "moving_atoms": "C4H9O2Si", "zero_point_energy_less_the_reactants_eV": 0.17, "wavenumbers_per_cm": [3116, 3096, 3076, 3066, 3031, 3020, 3009, 1853, 1780, 1568, 1496, 1487, 1484, 1464, 1424, 1399, 1372, 1360, 1336, 1295, 1235, 1224, 1120, 1102, 1067, 960, 903, 875, 870, 807, 761, 658, 641, 599, 563, 497, 387, 323, 282, 241, 204, 144, 110, 95, 68, 55, 50, -610]}, "positions_Å": {"the saddle": "O65 10.61 1.68 13.42; O66 10.60 -0.82 13.94; Si71 10.21 0.65 14.64; O78 8.73 1.34 14.95; C92 14.24 2.92 15.53; C93 14.29 1.63 16.34; C94 13.16 1.50 17.36; C95 11.83 1.09 16.81; O96 11.61 1.20 15.55; O97 10.96 0.61 17.59; H98 14.34 3.79 16.20; H99 15.06 2.96 14.82; H100 13.31 3.02 14.98; H101 15.23 1.58 16.88; H102 14.27 0.77 15.67; H103 13.39 0.78 18.14; H104 12.99 2.45 17.88; H157 9.81 -0.29 15.96; H158 10.21 0.12 16.79", "the product without its by-product": "O65 10.72 1.84 13.41; O66 10.52 -0.76 13.87; Si71 10.25 0.74 14.50; O78 8.71 1.12 14.86; H157 11.04 0.83 15.72"}, "notes_on_the_results": {"doubts": ["O96–Si71 parted between intermediate 1 and the path's end, where no saddle was located, so the saddles given are those of other parts of the step.", "Another proposed path, which might be lower, came to nothing in DFT. The path has a hump, at which no saddle was found."]}}], "rates": {"about": "Rates are by transition-state theory, from each named method's energies on r²SCAN+rVV10's structures, with a value for each temperature. The spread is the range of the methods' logarithms. rev-vdW-DF2 and optB88-vdW are close kin, so their agreement shows little. Gases are ideal, with their translation, rigid rotation, symmetry number and spin. Calculated vibrations are r²SCAN+rVV10's harmonic ones, of the whole molecule and of the surface's light atoms that it engages. A small imaginary one counts as real, and any under 50 cm⁻¹ is raised to that. Every site is taken to cover 0.2 nm², to match the calculated one, to ignore its neighbours and to trap each molecule that strikes it while it's empty. Desorption follows from that by detailed balance. “At once” marks a constant over kT/h, about 10¹³ s⁻¹, where this theory fails and no spread is given. A reaction's rate is how fast an unreacted site is converted for good, if that were its only reaction. A layer's group that leaves as a molecule counts as lost only once it's in the gas. The rate includes the wait for a molecule, so it can't exceed the collisions, and methods that all reach that limit may still differ on the barrier. Tunnelling, other conformers and a weakly bound molecule's free gliding are left out, so the spread isn't the whole error. These are single steps on an ideal face, and not rates of growth.", "celsius": [150, 250, 350, 450], "gas_pressure_Pa": 10, "log10_collisions_with_a_site_per_second": [5.3, 5.2, 5.2, 5.1], "the_whole_molecule": {"vibrations": "calculated", "entropy_of_adsorption_J_per_mol_K_at_250_C_and_1_bar": -72, "desorption": {"log10_prefactor_per_second_at_250_C": 12.8, "arrhenius_activation_energy_eV_at_250_C": {"r²SCAN+rVV10": 0.0, "rev-vdW-DF2": 0.02, "optB88-vdW": 0.08, "HSE06-D3(BJ)": 0.03, "ωB97M-V": 0.04}, "log10_rate_constant_per_second": {"r²SCAN+rVV10": [12.7, 12.7, 12.7, 12.7], "rev-vdW-DF2": [12.5, 12.5, 12.6, 12.6], "optB88-vdW": [11.8, 12.0, 12.1, 12.2], "HSE06-D3(BJ)": [12.4, 12.5, 12.5, 12.5], "ωB97M-V": [12.3, 12.4, 12.5, 12.5], "spread": [0.9, 0.7, 0.6, 0.5]}}, "log10_share_of_sites_taken_if_it_did_not_react": {"r²SCAN+rVV10": [-7.4, -7.5, -7.5, -7.5], "rev-vdW-DF2": [-7.2, -7.3, -7.4, -7.4], "optB88-vdW": [-6.5, -6.8, -6.9, -7.0], "HSE06-D3(BJ)": [-7.1, -7.2, -7.3, -7.4], "ωB97M-V": [-7.0, -7.2, -7.3, -7.3], "spread": [0.9, 0.7, 0.6, 0.5]}}, "reactions": [{"equation": "C₄H₇O₂* + H₂ → nPrCOOH + H*", "vibrations": "calculated", "over_its_transition_state_from_the_bound_molecule": {"log10_prefactor_per_second_at_250_C": 9.7, "arrhenius_activation_energy_eV_at_250_C": {"r²SCAN+rVV10": 1.49, "rev-vdW-DF2": 1.5, "optB88-vdW": 1.62, "HSE06-D3(BJ)": 1.52, "ωB97M-V": 1.69}, "log10_rate_constant_per_second": {"r²SCAN+rVV10": [-8.0, -4.6, -2.3, -0.7], "rev-vdW-DF2": [-8.1, -4.7, -2.4, -0.7], "optB88-vdW": [-9.6, -5.9, -3.4, -1.6], "HSE06-D3(BJ)": [-8.4, -4.9, -2.6, -0.9], "ωB97M-V": [-10.5, -6.6, -4.0, -2.1], "spread": [2.5, 2.0, 1.7, 1.4]}}, "log10_reverse_rate_constant_per_second": {"r²SCAN+rVV10": [2.7, 4.6, 5.8, 6.8], "rev-vdW-DF2": [2.5, 4.4, 5.7, 6.6], "optB88-vdW": [1.4, 3.5, 4.9, 6.0], "HSE06-D3(BJ)": [2.0, 4.0, 5.4, 6.3], "ωB97M-V": [0.2, 2.6, 4.1, 5.3], "spread": [2.5, 2.0, 1.7, 1.5]}, "desorption_of_its_by_product": {"log10_prefactor_per_second_at_250_C": 18.0, "arrhenius_activation_energy_eV_at_250_C": {"r²SCAN+rVV10": 0.76, "rev-vdW-DF2": 0.63, "optB88-vdW": 0.92, "HSE06-D3(BJ)": 0.64, "ωB97M-V": 0.83}, "log10_rate_constant_per_second": {"r²SCAN+rVV10": [8.9, 10.6, 11.8, 12.6], "rev-vdW-DF2": [10.5, 11.9, 12.9, "at once"], "optB88-vdW": [7.0, 9.1, 10.5, 11.5], "HSE06-D3(BJ)": [10.3, 11.8, 12.8, "at once"], "ωB97M-V": [8.1, 10.0, 11.3, 12.2], "spread": [3.5, 2.8, 2.4, null]}}, "log10_chance_that_a_colliding_molecule_reacts_before_it_leaves": {"r²SCAN+rVV10": [-20.7, -17.3, -15.0, -13.4], "rev-vdW-DF2": [-20.6, -17.2, -14.9, -13.3], "optB88-vdW": [-21.4, -17.9, -15.5, -13.7], "HSE06-D3(BJ)": [-20.7, -17.3, -15.0, -13.4], "ωB97M-V": [-22.8, -19.0, -16.4, -14.6], "spread": [2.2, 1.8, 1.5, 1.3]}, "log10_rate_per_site_per_second": {"r²SCAN+rVV10": [-15.5, -12.1, -9.9, -8.2], "rev-vdW-DF2": [-15.3, -12.0, -9.8, -8.1], "optB88-vdW": [-16.1, -12.6, -10.3, -8.6], "HSE06-D3(BJ)": [-15.5, -12.1, -9.9, -8.2], "ωB97M-V": [-17.5, -13.8, -11.2, -9.4], "spread": [2.2, 1.8, 1.4, 1.3]}}]}, "notes_on_the_results": {"doubts": ["The layer is crowded, in that its weakest molecule gains 0.3 eV less than a lone one in r²SCAN+rVV10. Any one molecule's loss can relieve that, so a fast loss may only thin the layer."]}, "run_times": ["r²SCAN+rVV10 relaxation, with the learned potential PET-MAD choosing the steps, 8 runs (144 to 158 atoms): 62 to 255 s each on 16 vCPUs (AMD EPYC, Intel Xeon).", "r²SCAN+rVV10 single point, with a search for lower electronic states, 12 runs (144 to 158 atoms): 69 to 333 s each on 16 vCPUs (AMD EPYC, Intel Xeon).", "r²SCAN+rVV10 relaxation of a molecule in the DFT code, with the learned potential PET-MAD choosing the steps, 2 runs (2 to 14 atoms): 13 to 43 s each on 8 vCPUs (AMD EPYC).", "r²SCAN+rVV10 single point of a molecule in the DFT code, with a search for lower electronic states, 2 runs (2 to 14 atoms): 18 to 42 s each on 8 vCPUs (AMD EPYC).", "search for the step's paths with the learned potential PET-MAD and D3(BJ) (158 atoms): 8,082 s on 32 vCPUs (AMD EPYC).", "r²SCAN+rVV10 search for saddles and their ends in the DFT code, with the learned potential PET-MAD choosing the steps (158 atoms): 3,809 s on 16 vCPUs (AMD EPYC).", "anneals by molecular dynamics, and relaxations with a learned potential, and not DFT (144 atoms): 67 s on one shared H100.", "rev-vdW-DF2 single point of a molecule in the DFT code, with a search for lower electronic states, 2 runs (2 to 14 atoms): 10 to 36 s each on 8 vCPUs (AMD EPYC, Intel Xeon).", "optB88-vdW single point of a molecule in the DFT code, with a search for lower electronic states, 2 runs (2 to 14 atoms): 10 to 35 s each on 8 vCPUs (AMD EPYC, Intel Xeon).", "HSE06-D3(BJ) single point of a molecule in the DFT code, with a search for lower electronic states, 2 runs (2 to 14 atoms): 9 to 42 s each on 8 vCPUs (AMD EPYC, Intel Xeon).", "ωB97M-V single point of a molecule in the DFT code, with a search for lower electronic states, 2 runs (2 to 14 atoms): 25 to 93 s each on 8 vCPUs (AMD EPYC, Intel Xeon).", "rev-vdW-DF2 single point, with a search for lower electronic states, 3 runs (144 to 158 atoms): 51 to 197 s each on 16 vCPUs (AMD EPYC, Intel Xeon).", "optB88-vdW single point, with a search for lower electronic states, 3 runs (144 to 158 atoms): 130 to 198 s each on 16 vCPUs (AMD EPYC, Intel Xeon).", "HSE06-D3(BJ) single point, with a search for lower electronic states, 3 runs (144 to 158 atoms): 195 to 351 s each on 16 vCPUs (AMD EPYC, Intel Xeon).", "ωB97M-V single point, with a search for lower electronic states, 3 runs (144 to 158 atoms): 696 to 2,257 s each on 16 vCPUs (AMD EPYC, Intel Xeon).", "rev-vdW-DF2 single points on 4 structures in the DFT code, with a search for lower electronic states (158 atoms): 837 s on 16 vCPUs (Intel Xeon).", "optB88-vdW single points on 4 structures in the DFT code, with a search for lower electronic states (158 atoms): 216 s on 16 vCPUs (AMD EPYC).", "HSE06-D3(BJ) single points on 4 structures in the DFT code, with a search for lower electronic states (158 atoms): 2,762 s on 16 vCPUs (Intel Xeon).", "ωB97M-V single points on 4 structures in the DFT code, with a search for lower electronic states (158 atoms): 4,511 s on 16 vCPUs (Intel Xeon).", "r²SCAN+rVV10 force constants by finite differences in the DFT code, 12 runs (144 to 158 atoms): 192 to 2,089 s each on 16 vCPUs (AMD EPYC, Intel Xeon).", "r²SCAN+rVV10 force constants by finite differences in the DFT code, 2 runs (2 to 14 atoms): 25 to 1,148 s each on 8 vCPUs (AMD EPYC, Intel Xeon)."]}